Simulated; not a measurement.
{"formula": "Ta0.75Au0.25", "space_group": "Im-3m", "property": "random alloy", "of": {"alloy": "Ta1-xAux", "x": 0.25}, "method": {"name": "r²SCAN on a special quasirandom cell of 60 atoms, at 0 K and without the entropy of mixing", "program": "The DFT code, and icet 4.0 for the arrangement", "known_error": "In our tests on six alloys of two metals, the mixing energy missed the measured or fitted one by 17 meV per atom on average, and by 48 in Cu–Au."}, "notes": ["Neither end member was found to have moments, and the cell was calculated without spin.", "The distances are means over each shared site's 8 nearest atoms."], "values": {"mixing_energy_meV_per_atom": -2.9, "interaction_parameter_eV_per_shared_site": -0.016, "formation_energy_eV_per_atom": 0.001, "density_g_per_cm3": 17.31, "volume_Å3_per_atom": 17.74, "volume_above_vegards_law_percent": -1.1, "mean_nearest_neighbour_distances_Å": {"Ta–Ta": 2.84, "Ta–Au": 2.85, "Au–Au": 2.88}}, "structure": {"cell": {"a": 3.286}, "sites": [[{"Ta": 0.75, "Au": 0.25}, "2a", 0, 0, 0]], "relaxed_in": "r²SCAN", "starting_structure": "one between the relaxed Ta and Au, both begun in the structure of Ta, which is a measured one from the Crystallography Open Database"}, "ground_state": {"method": "r²SCAN", "program": "dft", "energy_above_hull_meV_per_atom": 116}, "notes_on_the_results": {"notes": ["Among measured and predicted phases the hull is of Ta8Au (I4/mmm) and Ta3Au2 (I4/mmm), and lies 119 meV per atom below the end members in this structure, from which the mixing energy is taken.", "The mixing energy takes the end members on their usual meshes, and would be −3.5 meV per atom with them on the cell's own k-points. In our tests on small cells of metals, the k-points left errors of up to 4 meV per atom in the mixing energy.", "The structure is the supercell's average, in Ta's symmetry, and the atoms lie up to 0.28 Å from its sites. A learned potential took the relaxation's first steps, and DFT finished it.", "The formation energy is relative to fcc Au and bcc Ta.", "Another structure of this formula, one built by analogy with a form of Nb₃Au, in space group Cmmm, lies 67 meV per atom below the crystal. That structure has a formation energy of −0.065 eV per atom and 17.7 Å³ per atom, and is listed with 4 atoms in its primitive cell. On its own mesh of k-points, that structure's gap is zero in r²SCAN.", "Another structure of this formula, a measured one (COD 1510309) in space group Pm-3n, lies 62 meV per atom below the crystal."]}, "run_times": {"this_property": ["r²SCAN single point, 13 runs: from 1 s (1 atom, 15×15×15 k-mesh, light settings) to 10 s (1 atom, 4,800 k-points) on 4 vCPUs, summing to 49 s.", "r²SCAN single point (60 atoms, 80 k-points): 8.0 min on 16 vCPUs (AMD EPYC).", "r²SCAN relaxation, 6 runs (1 atom): from 3 s (13×13×13 k-mesh, 4 steps) to 15 s (23×23×23 k-mesh, 5 steps) on 4 vCPUs, summing to 46 s.", "r²SCAN relaxation (60 atoms, 48 k-points, 7 steps): 49 min on 16 vCPUs (AMD EPYC).", "r²SCAN single point with band energies, 2 runs (1 atom, 14×14×14 k-mesh, bands at 376 k-points): 2 s each on 4 vCPUs.", "r²SCAN single point with density of states (1 atom, 20×20×20 k-mesh): 2 s on 4 vCPUs (Intel Xeon).", "r²SCAN+SOC single point with density of states (1 atom, 20×20×20 k-mesh): 8 s on 4 vCPUs (Intel Xeon).", "The learned potential PET-MAD, first guess at the structure, which DFT may not use (1 atom): 11 s on 4 vCPUs (AMD EPYC).", "The learned potential PET-MAD, relaxations of the shaken end members, with the choice of their supercell (60 atoms): 42 s on 4 vCPUs (AMD EPYC).", "icet and the learned potential PET-MAD, search for a special quasirandom structure, and its relaxation to start DFT from (60 atoms): 39 s on 4 vCPUs (AMD EPYC).", "Together these used 15 vCPU-hours.", "Of these, the runs added for a random alloy's supercell used 15 vCPU-hours.", "Its runs, timed or not, include those on its pure end members."]}}